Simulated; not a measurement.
{"formula": "YTaO4", "space_group": "P2/c", "property": "the gap in a hybrid made for molecules, with unscreened exchange at long range", "method": {"name": "a long-range corrected hybrid, starting from the crystal as relaxed in r²SCAN", "program": "dft", "settings": {"hybrid": "LC-wPBE"}, "run_in": "LC-ωPBE", "as_run": ["The DFT code calculated the crystal as relaxed in r²SCAN, with no atom moved, in LC-ωPBE, which has no exact exchange at short range and 100% at long range, on PBE."], "in_general": "CAM-B3LYP (Yanai et al., 2004) and LC-ωPBE (Vydrov and Scuseria, 2006) lack a crystal's screening. Spin–orbit coupling and zero-point motion are left out. Allowing for those, in our tests CAM-B3LYP's gaps were 1 to 3 eV too wide in semiconductors and main-group oxides, and LC-ωPBE's 4 to 5, reaching 5 and 7 with partly filled d shells. CAM-B3LYP was within about 1 eV in alkali halides and alkaline-earth fluorides. The DFT code gives the levels and the moments. Our own scripts find the band edges, taking levels between the k-mesh's points from a like hybrid of shorter range."}, "notes": ["The DFT code calculated the crystal as relaxed in r²SCAN, with no atom moved, in LC-ωPBE, which has no exact exchange at short range and 100% at long range, on PBE."], "structure": {"cell": {"a": 5.115, "b": 5.459, "c": 5.305, "beta": 96.46}, "sites": [["Y", "2e", 0, 0.234, 0.25], ["Ta", "2f", 0.5, 0.6947, 0.25], ["O", "4g", 0.2512, 0.0841, 0.5994], ["O", "4g", 0.2683, 0.4367, 0.9925]], "relaxed_in": "r²SCAN", "starting_structure": "a measured one from the Crystallography Open Database"}, "values": {"band_gap_by_LC-ωPBE_in_eV": 11.4}, "notes_on_the_results": {"notes": ["Band gap (LC-ωPBE): 11.40 eV, indirect, from Γ to a point near k = (0.34, 0.5, 0.36). The least direct gap is 11.83 eV, at a point near k = (0.27, 0.29, 0.29). r²SCAN's own gap is 4.59 eV, and its least direct gap is 4.98 eV. Here k is in the reciprocal axes of the conventional cell."]}, "run_times": {"this_calculation": ["LC-ωPBE single point (12 atoms, 40 k-points): 37 s on 16 vCPUs (Intel Xeon).", "The DFT code, double-range-separated hybrid single point with band energies (12 atoms, 40 k-points, bands at 8 k-points): 71 s on 16 vCPUs (AMD EPYC).", "Together these used 29 vCPU-minutes."]}}